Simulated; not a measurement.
{"formula": "Ba2Np3S8", "space_group": "C2/m", "property": "band gap", "method": {"name": "HSE06, without phonons or spin–orbit coupling", "program": "dft", "known_error": "We have no test on such magnets, and in our tests on four magnetic dioxides of actinides HSE06 missed the measured gap by 0.3 eV on average."}, "notes": ["The least direct gap is taken within one spin.", "HSE06 with spin–orbit coupling isn't set up here for magnets.", "Spin–orbit coupling, which is left out, splits a partly filled f shell, and may change this gap markedly.", "Coordinates of k are in the reciprocal axes of the conventional cell.", "The remaining notes are on the crystal's structure and ground state.", "A partly filled 5f shell has several states in r²SCAN, and a calculation can end in one that is up to 0.1 eV per atom above the lowest, with another gap and another ranking of the magnetic orders.", "The ground state's moments on neptunium are the spins alone, without the orbital moments that spin–orbit coupling brings. The real moments on neptunium, and their order, may be quite different, or they may vanish.", "r²SCAN puts the filled 5f levels of neptunium too high and the empty ones too low, so the real gap may be much wider than r²SCAN's.", "r²SCAN+rVV10 can choose the wrong magnetic order, or give one to a crystal that really has none."], "caution": "Some of these results are doubtful; see the notes after them.", "values": {"band_gap_eV": 2.16, "gap_type": "indirect", "valence_top_at": "zone-boundary point k = (0.5, 0.5, 0)", "conduction_bottom_at": "Γ", "least_direct_gap_eV": 2.24, "least_direct_gap_at": "zone-boundary point k = (0.5, 0.5, 0)", "band_gap_with_spin_orbit_eV": null}, "structure": {"cell": {"a": 14.728, "b": 8.197, "c": 6.961, "beta": 109.69}, "sites": [["Ba", "4i", 0.2753, 0, 0.8374], ["Np", "2a", 0, 0, 0], ["Np", "4h", 0, 0.257, 0.5], ["S", "4i", 0.1022, 0, 0.4075], ["S", "4i", 0.386, 0, 0.5259], ["S", "8j", 0.1073, 0.2219, 0.8955]], "relaxed_in": "r²SCAN+rVV10", "starting_structure": "a calculated one from the Alexandria database"}, "ground_state": {"method": "r²SCAN+rVV10", "program": "dft", "energy_above_hull_meV_per_atom": 79, "band_gap_eV": 0.97, "magnetic_order": "ferromagnetic", "kind_of_order_is_decided_in_this_method": false}, "notes_on_the_results": {"notes": ["Both edges belong to the majority spin.", "HSE06's state is the lower of two that were found with the d or f orbitals filled differently, by 7 meV per atom.", "The remaining notes are on the crystal's structure and ground state.", "The magnetic order is undecided, since the lowest states are too close to rank with confidence.", "The magnetic order is in doubt, since the runs that ranked the orders may have filled the orbitals differently."]}, "run_times": {"this_property": ["HSE06 single point with band energies, 2 runs (13 atoms, 24 k-points, bands at 6 k-points, spin-polarised): 6.9 to 15 min each on 16 vCPUs (Intel Xeon).", "PBEsol+U single point, 2 runs (13 atoms, 9 k-points, spin-polarised): 22 s to 3.2 min each on 4 vCPUs (Intel Xeon).", "PBEsol+U search for the lowest filling of the orbitals (13 atoms, 9 k-points, spin-polarised, light settings): 7.5 min on 4 vCPUs (Intel Xeon).", "Together these used 6.5 vCPU-hours."]}}